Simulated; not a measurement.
{"title": "H₂(g) → H* + H*, at an adatom and the nearest rest atom (bare In and bare In) on InN(0001)-2×2 with In adatoms", "sort": "dissociative adsorption", "process": "epitaxy on InN from the vapour, or its doping, pretreatment or contamination", "equation": "H₂(g) → H* + H*", "surface": "InN(0001)-2×2 with In adatoms: the face that ends in In, with one adatom over a second-layer atom (the T4 site) and one rest atom in each 2×2 unit. It is clean. The site is an adatom and the nearest rest atom (In and In), which are bare. In the equation, * marks a group on the surface.", "molecules": ["hydrogen"], "series": [{"series": "dissociative adsorption, as the crystal changes (reaction: H₂(g) → H* + H*; face: (0001)-2×2 with metal adatoms; cover of the other sites: none; site: an adatom and the nearest rest atom)", "what_changes": "the crystal", "here": "InN, at an adatom and the nearest rest atom (bare In and bare In)"}, {"series": "dissociative adsorption, as the reaction changes (crystal: InN; face: (0001)-2×2 with metal adatoms; cover of the other sites: none; at an adatom and the nearest rest atom (bare In and bare In))", "what_changes": "the reaction", "here": "H₂(g) → H* + H*"}, {"series": "dissociative adsorption, as the face changes (reaction: H₂(g) → H* + H*; crystal: InN; cover of the other sites: none)", "what_changes": "the face", "here": "(0001)-2×2 with metal adatoms, at an adatom and the nearest rest atom (bare In and bare In)"}], "method": {"slab": "The slab has 8 atomic layers, and was built at the bulk's r²SCAN+rVV10 lattice constants. Its lowest two layers are held, as is the underside's ending of H on three dangling bonds in four and BF₃ on the fourth. The top's reconstruction and cover were chosen, and weren't tested against others. For this record DFT relaxed all but the 45 held atoms of the slab's 120 (In₅₁B₃N₄₈H₉F₉), in a periodic cell of 12.25 by 12.25 Å at 120° (1.30 nm²) that is 25 Å high.", "dft": "Plane-wave PAW DFT in our DFT code, with a cutoff of 570 eV (around which the plane waves fade out), a 2×2 mesh of k-points shifted from Γ by 0.5 and 0.5 of a step, Gaussian smearing of 0.02 eV and a dipole correction. Each gas is one molecule in a box, at the same cutoff. Structures were converged on r²SCAN+rVV10's own forces, to 0.03 eV/Å unless a doubt says otherwise, by our optimiser, in which a learned potential only chooses the next point. Each energy is then a single point with a search for lower electronic states, magnetic ones included. The values in HSE06-D3(BJ), rev-vdW-DF2 and RPBE are such single points on r²SCAN+rVV10's structures, and not those methods' own minima or saddles. RPBE has no dispersion term, so can put a state that dispersion binds, as it does a large adsorbed molecule, far too high.", "search": "Paths were searched with the potential PET-MAD (PET-MAD-S 1.6, learned from r²SCAN without spin), with D3(BJ) added. From 2 choices of reacting atoms it relaxed 97 poses with the bonds half made, tried to climb from 3 of them to saddles, and drove the bonds from 10 other starts, and found 13 paths, repeats included. The choices were of these sorts: H goes to the In adatom and H to the In rest atom; H goes to the In rest atom and H to the In adatom. 2 of the lowest paths were then tried in DFT. The record gives one that runs downhill from the gas if there is one, and otherwise the lowest, preferring those without side reactions. Each saddle has a negative curvature in DFT, and was followed down on both sides. A lower path, or another reaction altogether, may exist. Any barrier between the gas and the path's start wasn't searched for in DFT.", "zero_point_terms": "They are harmonic, from the vibrations of 10 atoms at and around the reacting bonds, with all the others held. Each is for r²SCAN+rVV10's own states, and needn't suit a method whose value is between others.", "warnings": "The optimiser's points go through the program's interface for dynamics, which can warn of a trajectory's energy whenever the search jumps to an unrelated structure. A real change of electronic state at a given structure shows against its single point, and is then listed as a doubt."}, "known_errors": ["This sort of step missed our check against measurements. Against 3 measured activation energies of hydrides' and HCl's sticking on Si(001) and Ge(001), with zero-point terms added and the lowest of our mechanisms for each, r²SCAN+rVV10 was off by 0.33 eV on average (98% of their mean size), and too low in each. On the same structures the error was 0.26 eV (77%) in HSE06-D3(BJ), 0.21 eV (62%) in rev-vdW-DF2, 0.19 eV (57%) in RPBE. An apparent activation energy of sticking is only a rough measure of the saddle's energy from the gas.", "In 94 random steps of this kind, a second search with two to four times the tries found a path more than 0.1 eV lower, or one with no barrier, in 6, where barriers averaged 1.0 eV. Six slower ones hadn't ended, and neither search can find a mechanism that wasn't among its routes.", "On our structures, mostly of non-metals, VASP's single points repeated 133 of r²SCAN+rVV10's barriers to 0.008 eV on average (1% of their mean size), and 159 reaction energies to 0.012 eV (1%). A finer k-mesh moved such values by under 0.01 eV on average (under 1%), and by 0.17 eV at most.", "Energies are electronic ones, extrapolated to no smearing, with no zero-point, thermal or entropy terms and no spin–orbit coupling. They hold for this slab and coverage, and the slab's size wasn't varied for this case."], "doubts": ["Some of these results are doubtful; see the notes after them."], "reacting_bonds": {"site_and_mechanism": "H goes to the In adatom and H to the In rest atom", "bonds_to_form": ["H121–In119", "H122–In3"], "bonds_to_break": ["H121–H122"]}, "outcome": "One saddle was found on the path.", "values": [{"quantity": "barrier", "definition": "The energy of the saddle less that of the path's start.", "eV": {"r²SCAN+rVV10": 0.58, "HSE06-D3(BJ)": 0.65, "rev-vdW-DF2": 0.6, "RPBE": 0.71}, "agreement": "The slab's 3 methods with dispersion span 0.07 eV, or 12% of r²SCAN+rVV10's value.", "zero_point_term_to_add_eV": {"r²SCAN+rVV10": -0.08}}, {"quantity": "saddle's energy from the gas", "definition": "The energy of the saddle less that of the reactants apart. It's negative where the saddle lies below the gas's level.", "eV": {"r²SCAN+rVV10": 0.45, "HSE06-D3(BJ)": 0.48, "rev-vdW-DF2": 0.53, "RPBE": 0.78}, "agreement": "The slab's 3 methods with dispersion agree on the sign, and span 0.08 eV, or 18% of r²SCAN+rVV10's value. RPBE, without dispersion, has the same sign as r²SCAN+rVV10.", "zero_point_term_to_add_eV": {"r²SCAN+rVV10": -0.01}}, {"quantity": "reverse barrier", "definition": "The energy of the saddle less that of the path's end.", "eV": {"r²SCAN+rVV10": 1.17, "HSE06-D3(BJ)": 1.25, "rev-vdW-DF2": 1.03, "RPBE": 1.08}, "agreement": "The slab's 3 methods with dispersion span 0.22 eV, or 19% of r²SCAN+rVV10's value.", "zero_point_term_to_add_eV": {"r²SCAN+rVV10": -0.07}}, {"quantity": "largest rise", "definition": "Each method's own largest rise from one state to a later one, between the reactants and the products, among the states that it calculated. In r²SCAN+rVV10 it's from the path's start to the saddle.", "eV": {"r²SCAN+rVV10": 0.58, "HSE06-D3(BJ)": 0.65, "rev-vdW-DF2": 0.6, "RPBE": 0.78}, "agreement": "The slab's 3 methods with dispersion span 0.07 eV, or 12% of r²SCAN+rVV10's value.", "zero_point_term_to_add_eV": {"r²SCAN+rVV10": -0.08}}, {"quantity": "adsorption energy", "definition": "The energy of the path's start less that of the reactants apart. It's negative where the gas binds, before it reacts. Only places near the reacting sites were searched.", "eV": {"r²SCAN+rVV10": -0.13, "HSE06-D3(BJ)": -0.16, "rev-vdW-DF2": -0.07, "RPBE": 0.08}, "agreement": "The slab's 3 methods with dispersion agree on the sign, and span 0.09 eV, or 69% of r²SCAN+rVV10's value. RPBE, without dispersion, has the opposite sign to r²SCAN+rVV10.", "zero_point_term_to_add_eV": {"r²SCAN+rVV10": 0.07}}, {"quantity": "reaction energy", "definition": "The energy of the path's end less that of the reactants apart. It's negative where the step releases energy. The product is the minimum in which this path ends, and may not be the lowest.", "eV": {"r²SCAN+rVV10": -0.71, "HSE06-D3(BJ)": -0.76, "rev-vdW-DF2": -0.5, "RPBE": -0.3}, "agreement": "The slab's 3 methods with dispersion agree on the sign, and span 0.26 eV, or 37% of r²SCAN+rVV10's value. RPBE, without dispersion, has the same sign as r²SCAN+rVV10.", "zero_point_term_to_add_eV": {"r²SCAN+rVV10": 0.06}}], "rate_constants": {"about": "log₁₀ of rates in s⁻¹ over one saddle at one site, by harmonic transition-state theory. Each takes its method's energies, and r²SCAN+rVV10's quantum vibrations of the atoms that the zero-point terms cover, with those under 50 cm⁻¹ raised to that. The spread is that of the methods with dispersion. It isn't the whole error, since tunnelling, other paths, anharmonic motion and the other atoms' entropy are left out. None is given where a barrier is too low for the theory, or from a molecule that the method binds by under 3kT. They haven't been checked against measurements, and aren't rates of growth or etching.", "tables": [{"of": "From the gas over the saddle. It's for a free site and an ideal gas at 1 Torr, and holds while adsorbed molecules mostly desorb again. None is given where they would mostly fill the site.", "rates": [{"celsius": 400, "log10_per_second": {"r²SCAN+rVV10": 0.7, "HSE06-D3(BJ)": 0.4, "rev-vdW-DF2": 0.1, "RPBE": -1.8}, "spread_in_decades": 0.6}, {"celsius": 550, "log10_per_second": {"r²SCAN+rVV10": 1.2, "HSE06-D3(BJ)": 1.0, "rev-vdW-DF2": 0.7, "RPBE": -0.8}, "spread_in_decades": 0.5}, {"celsius": 700, "log10_per_second": {"r²SCAN+rVV10": 1.6, "HSE06-D3(BJ)": 1.5, "rev-vdW-DF2": 1.2, "RPBE": -0.1}, "spread_in_decades": 0.4}]}, {"of": "Backwards from the path's end over the saddle.", "rates": [{"celsius": 400, "log10_per_second": {"r²SCAN+rVV10": 4.8, "HSE06-D3(BJ)": 4.2, "rev-vdW-DF2": 5.8, "RPBE": 5.4}, "spread_in_decades": 1.6}, {"celsius": 550, "log10_per_second": {"r²SCAN+rVV10": 6.3, "HSE06-D3(BJ)": 5.8, "rev-vdW-DF2": 7.1, "RPBE": 6.8}, "spread_in_decades": 1.3}, {"celsius": 700, "log10_per_second": {"r²SCAN+rVV10": 7.4, "HSE06-D3(BJ)": 7.0, "rev-vdW-DF2": 8.1, "RPBE": 7.8}, "spread_in_decades": 1.1}]}]}, "notes": ["In HSE06-D3(BJ) the total moment of the path's end doesn't fit the number of electrons, since levels are partly filled over the k-points. A state with a gap may lie lower in that method.", "In rev-vdW-DF2 the atoms' moments differ much from r²SCAN+rVV10's in the surface before the step.", "In RPBE the atoms' moments differ much from r²SCAN+rVV10's in the surface before the step."], "states": {"about": "All of these are r²SCAN+rVV10's, unless a key names another method. An atom's number is its place in the cell, and a bonded neighbour is any atom within about 1.3 times the sum of the covalent radii, which at a saddle can be a mere contact. Energies count from the surface before the step, with any arriving gas far away. An imaginary wavenumber is from DFT's curvature along a direction that the optimiser's model gave, so its size is a lower limit. Stiff vibrations are the harmonic ones above 1300 cm⁻¹, of the atoms around the reacting bonds alone. Atoms' moments are Hirshfeld's. A slab's gap and edges are those of the whole thin slab at its k-points, surface states and underside included, so they aren't the material's own. Those points omit Γ, so they can overstate even the slab's gap, and serve only to compare states. Where a molecule has no bound empty level, its LUMO is a state of its box. The dipole is the whole cell's, and is positive where its positive end is on top.", "in_order": [{"state": "the surface before the step", "is": "a minimum", "bonded_neighbours_Å": {"In3": "N17 2.11, N15 2.11, N13 2.11", "In119": "In1 2.82, In4 2.84, In6 2.84"}, "bader_charges_e": {"In3": 1.45, "In119": 0.04}, "gap_eV": {"r²SCAN+rVV10": 0.1, "HSE06-D3(BJ)": 0.28}, "band_edges_from_the_vacuum_eV": {"r²SCAN+rVV10": {"highest_filled": -4.46, "lowest_empty": -4.36}, "HSE06-D3(BJ)": {"highest_filled": -4.49, "lowest_empty": -4.21}}, "dipole_e_Å": 1.6}, {"state": "the arriving gas", "is": "a molecule of H₂", "lengths_Å": {"H121–H122": 0.74}, "stiff_vibrations_per_cm": [4431], "bonded_neighbours_Å": {"H121": "H122 0.74", "H122": "H121 0.74"}, "bader_charges_e": {"H121": 0.0, "H122": 0.0}, "homo_lumo_gap_eV": {"r²SCAN+rVV10": 10.91, "HSE06-D3(BJ)": 11.49}}, {"state": "the path's start", "is": "a minimum", "energy_eV": -0.13, "lengths_Å": {"H121–In119": 3.63, "H122–In3": 2.66, "H121–H122": 0.75}, "stiff_vibrations_per_cm": [4234], "bonded_neighbours_Å": {"In3": "N17 2.11, N15 2.11, N13 2.11", "In119": "In1 2.82, In4 2.82, In6 2.83", "H121": "H122 0.75", "H122": "H121 0.75"}, "bader_charges_e": {"In3": 1.49, "In119": 0.03, "H121": -0.01, "H122": -0.02, "sum over the atoms from the gas": -0.02}, "moments_muB": {"cell": 0.0}, "gap_eV": {"r²SCAN+rVV10": 0.09, "HSE06-D3(BJ)": 0.27}, "dipole_e_Å": 1.66}, {"state": "the saddle", "is": "a saddle", "energy_eV": 0.45, "lengths_Å": {"H121–In119": 2.18, "H122–In3": 1.9, "H121–H122": 1.14}, "angles_deg": {"H122–H121–In119": 137, "H121–H122–In3": 127}, "imaginary_wavenumber_per_cm": 1098, "bonded_neighbours_Å": {"In3": "H122 1.90, N15 2.17, N17 2.19, N13 2.20", "In119": "H121 2.18, In6 2.80, In4 2.85, In1 3.02", "H121": "In119 2.18, In1 2.21", "H122": "In3 1.90"}, "bader_charges_e": {"In3": 1.36, "In119": 0.17, "H121": -0.2, "H122": -0.26, "sum over the atoms from the gas": -0.46}, "gap_eV": {"r²SCAN+rVV10": 0.12, "HSE06-D3(BJ)": 0.28}, "dipole_e_Å": 1.66, "other_bonds_since_the_reactants": "In1–H121 formed"}, {"state": "the path's end", "is": "a minimum", "energy_eV": -0.71, "lengths_Å": {"H121–In119": 2.05, "H122–In3": 1.74, "H121–H122": 3.47}, "stiff_vibrations_per_cm": [1734], "bonded_neighbours_Å": {"In3": "H122 1.74, N15 2.18, N17 2.19, N13 2.21", "In119": "H121 2.05, In4 2.83, In6 2.83, In1 3.27", "H121": "In1 1.89, In119 2.05", "H122": "In3 1.74"}, "bader_charges_e": {"In3": 1.4, "In119": 0.28, "H121": -0.44, "H122": -0.38, "sum over the atoms from the gas": -0.82}, "moments_muB": {"cell": 1.0, "In118": 0.31, "In11": 0.25}, "gap_eV": {"r²SCAN+rVV10": 0.0, "HSE06-D3(BJ)": 0.0}, "dipole_e_Å": 1.73, "other_bonds_since_the_reactants": "In1–H121 formed"}]}, "structures": {"about": "Positions in Å of the reacting groups and the atoms that hold them, with the vacuum along +z. The slab is periodic in its plane, so two bonded atoms may be printed a cell apart. The minima and saddles are r²SCAN+rVV10's.", "the path's start": "In1 4.09 0.00 17.43; In3 1.02 1.77 16.97; In4 7.15 1.78 17.42; In6 4.09 3.54 17.42; N13 2.06 -0.03 16.59; N15 -1.06 1.77 16.59; N17 2.06 3.57 16.60; In119 5.12 1.76 19.38; H121 1.49 1.68 19.60; H122 0.74 1.77 19.61", "the saddle": "In1 4.05 0.03 17.29; In3 1.03 1.74 17.36; In4 7.12 1.72 17.39; In6 4.03 3.60 17.34; N13 2.05 -0.02 16.52; N15 -1.01 1.77 16.64; N17 2.01 3.54 16.59; In119 5.07 1.97 19.36; H121 3.12 1.07 19.00; H122 2.03 1.42 18.93", "the path's end": "In1 4.08 0.03 17.24; In3 1.01 1.79 17.45; In4 7.18 1.73 17.40; In6 4.01 3.54 17.33; N13 2.04 0.02 16.60; N15 -1.00 1.79 16.59; N17 2.01 3.54 16.59; In119 5.26 2.13 19.44; H121 4.29 0.36 19.08; H122 1.09 1.71 19.18"}, "notes_on_the_results": {"doubts": ["A lower electronic state turned up at the path's end, and was relaxed there. The path itself was followed in a higher one.", "In the path's end the total moment doesn't fit the number of electrons, since levels are partly filled. That is no true spin state of one reacting site."]}, "run_times": ["relaxations with the learned potential PET-MAD and D3(BJ) (120 atoms): 31 s on 8 vCPUs (AMD EPYC).", "search for the step's paths with the learned potential PET-MAD and D3(BJ) (122 atoms): 398 s on 16 vCPUs (Intel Xeon).", "r²SCAN+rVV10 relaxation in our DFT code, with the learned potential PET-MAD choosing the steps, 3 runs (120 to 122 atoms): 122 to 1,018 s each on 16 vCPUs (AMD EPYC).", "r²SCAN+rVV10 single point in our DFT code, with a search for lower electronic states, 6 runs (120 to 122 atoms): 523 to 1,535 s each on 16 vCPUs (AMD EPYC, Intel Xeon).", "r²SCAN+rVV10 relaxation of a molecule in our DFT code, with the learned potential PET-MAD choosing the steps (2 atoms): 30 s on 8 vCPUs (AMD EPYC).", "r²SCAN+rVV10 single point of a molecule in our DFT code, with a search for lower electronic states (2 atoms): 32 s on 8 vCPUs (AMD EPYC).", "r²SCAN+rVV10 search for saddles and their ends in our DFT code, with the learned potential PET-MAD choosing the steps (122 atoms): 2,702 s on 16 vCPUs (Intel Xeon).", "rev-vdW-DF2 single point of a molecule in our DFT code, with a search for lower electronic states (2 atoms): 13 s on 8 vCPUs (Intel Xeon).", "RPBE single point of a molecule in our DFT code, with a search for lower electronic states (2 atoms): 9 s on 8 vCPUs (Intel Xeon).", "HSE06-D3(BJ) single point of a molecule in our DFT code, with a search for lower electronic states (2 atoms): 13 s on 8 vCPUs (AMD EPYC).", "rev-vdW-DF2 single point in our DFT code, with a search for lower electronic states (120 atoms): 652 s on 16 vCPUs (AMD EPYC 9755).", "RPBE single point in our DFT code, with a search for lower electronic states (120 atoms): 816 s on 16 vCPUs (Intel Xeon 6975P-C).", "HSE06-D3(BJ) single point in our DFT code, with a search for lower electronic states (120 atoms): 33 s on one H100.", "rev-vdW-DF2 single points on 3 structures in our DFT code, with a search for lower electronic states (122 atoms): 877 s on 16 vCPUs (AMD EPYC).", "RPBE single points on 3 structures in our DFT code, with a search for lower electronic states (122 atoms): 1,074 s on 16 vCPUs (AMD EPYC).", "HSE06-D3(BJ) single points on 3 structures in our DFT code, with a search for lower electronic states (122 atoms): 101 s on one H100.", "r²SCAN+rVV10 force constants by finite differences in our DFT code, 4 runs (120 to 122 atoms): 898 to 3,835 s each on 16 vCPUs (AMD EPYC, AMD EPYC 9755, Intel Xeon).", "r²SCAN+rVV10 force constants by finite differences in our DFT code (2 atoms): 34 s on 8 vCPUs (AMD EPYC)."]}